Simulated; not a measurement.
{"formula": "BaCu2F8", "space_group": "C2", "property": "surface energy and band edges", "of": {"face": "(1 1 0)", "terminations": ["half a plane of F, with F at 0.69 Å beneath it as cut", "half a plane of F, with F at 0.98 Å beneath it as cut"]}, "method": {"name": "r²SCAN on a slab", "program": "dft"}, "notes": ["The cut leaves half of one plane on each side, and a face that ends in a whole plane can have very different values.", "The cut breaks 8.6 Ba–F (2.73 to 3.13 Å) and 5.7 Cu–F (2.28 to 2.29 Å) bonds per nm², for the two new faces together.", "The slab's two sides differ, so its energy and stress are their means, and any pair of numbers is in the order of the terminations.", "The slab is bare and stoichiometric. A learned potential (PET-OMat) chose its cut.", "The remaining notes are on the crystal's structure and ground state.", "In our tests on oxides and fluorides of Cu or Ag that is beyond divalent, the gap in r²SCAN was typically 45 to 65% narrower than HSE06's, which may itself be too wide."], "caution": "Some of these results are doubtful; see the notes after them.", "values": {"mean_surface_energy_J_per_m2": null, "ionisation_energy_eV": null, "electron_affinity_eV": null}, "structure": {"cell": {"a": 12.422, "b": 5.166, "c": 5.544, "beta": 112.14}, "sites": [["Ba", "2a", 0, 0, 0], ["Cu", "4c", 0.2479, 0.0694, 0.7447], ["F", "4c", 0.1072, 0.1801, 0.6924], ["F", "4c", 0.1096, 0.4564, 0.1944], ["F", "4c", 0.1922, 0.9054, 0.4419], ["F", "4c", 0.1947, 0.7482, 0.9613]], "relaxed_in": "r²SCAN", "starting_structure": "a calculated one from the Alexandria database", "slab": {"atoms": 55, "thickness_A": 23.6, "surface_cell": {"a": 5.54, "b": 6.73, "gamma": 110.4}}}, "ground_state": {"method": "r²SCAN", "program": "dft", "energy_above_hull_meV_per_atom": 64, "magnetic_order": "none"}, "notes_on_the_results": {"notes": ["As cut, the slab has an electric field inside, from a polar cut or from charge that passes between its sides, and it wasn't relaxed. Another termination of this face needn't have one. Such a field tilts a slab's levels, and makes its energy depend on its thickness. So its figures are unreliable, and none is given as a value."], "on_the_method": {"known_error": "None applies, since it gives no value."}}, "run_times": {"this_property": ["The learned potential PET-OMat, first guess at the structure, which DFT may not use (11 atoms): 8 s on 4 vCPUs (Intel Xeon).", "The learned potential PET-OMat, screening and relaxations of candidate slabs, 4 runs (at most 128 atoms): from 60 s (1 face) to 6.2 min (14 faces) on 16 vCPUs, summing to 11 min.", "r²SCAN relaxation in a fixed cell, 4 runs (16 k-points, cell with vacuum): from 14 s (33 atoms, 6 steps) to 52 s (44 atoms, 5 steps) on 16 vCPUs, summing to 1.9 min.", "r²SCAN single point, 6 runs (cell with vacuum): from 9 s (33 atoms, 16 k-points) to 54 s (66 atoms, 9 k-points) on 16 vCPUs, summing to 2.5 min.", "r²SCAN single point, 6 runs: from 12 s (11 atoms, 72 k-points) to 32 s (33 atoms, 9 k-points, cell with vacuum) on 4 vCPUs (Intel Xeon), summing to 2.1 min.", "r²SCAN single point with band energies, 2 runs (16 k-points, bands at 26 k-points, cell with vacuum): 31 s (44 atoms) and 45 s (55 atoms) on 16 vCPUs (AMD EPYC).", "r²SCAN single point with band energies, 2 runs (11 atoms, bands at 1 k-point): 11 s (48 k-points) and 16 s (100 k-points) on 4 vCPUs (Intel Xeon).", "HSE06 single point with band energies (11 atoms, 100 k-points, bands at 4 k-points): 24 s on 16 vCPUs (AMD EPYC).", "HSE06 single point, 2 runs (33 atoms, 9 k-points, cell with vacuum): 62 s to 2.3 min each on 16 vCPUs (Intel Xeon).", "Together these used 5.6 vCPU-hours.", "These runs were for 4 cuts of its faces together."]}}